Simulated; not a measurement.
{"title": "Selective deposition: Mo(NMe₂)₄ [tetrakis(dimethylamido)molybdenum] on a layer of the inhibitor SiMe₃(NMe₂) [(dimethylamino)trimethylsilane] on bare W(110)", "layer": {"each_molecule_binds_by": "SiMe₃(NMe₂) → SiC₅H₁₄N* + ½ H₂", "molecules_in_the_full_cell": 3, "molecules_per_nm2": 2.0, "note": "The layer is taken as given here, whether or not it would form and last at a process's temperature."}, "notation": "A star marks what is bound to the surface, and an inhibitor's group is written as its formula in square brackets.", "series": [{"series": "Selective deposition: Mo(NMe₂)₄ [tetrakis(dimethylamido)molybdenum] on a layer of SiMe₃(NMe₂) [(dimethylamino)trimethylsilane] on each surface", "what_changes": "the surface"}, {"series": "Selective deposition: each precursor on a layer of SiMe₃(NMe₂) [(dimethylamino)trimethylsilane] on bare W(110)", "what_changes": "the precursor"}, {"series": "Selective deposition: Mo(NMe₂)₄ [tetrakis(dimethylamido)molybdenum] on a layer of each inhibitor on bare W(110)", "what_changes": "the inhibitor"}], "method": {"slab": "The slab was cut from the bulk crystal, with 4 atomic layers. The lowest 2 are held at the bulk's places. Its pattern was then repeated in a wider cell. Learned potentials proposed the layer's packing. For this record DFT relaxed all but the 42 held atoms of the slab's 147 (W₈₄Si₃C₁₅H₄₂N₃), in a periodic cell of 12.94 by 12.94 Å at 118° (1.48 nm²) that is 30 Å high. Those atoms and that height are the full layer's.", "dft": "Plane-wave PAW DFT, with a cutoff of 510 eV (around which the plane waves fade out), a 2×2 mesh of k-points shifted from Γ by 0.5 and 0.5 of a step, Gaussian smearing of 0.2 eV and a dipole correction. Each gas is one molecule in a box, at the same cutoff. Structures were converged on r²SCAN+rVV10's own forces, to 0.05 eV/Å, or at worst 0.1, unless a doubt says otherwise, by our optimiser, in which a learned potential only chooses the next point. Each energy is then a single point with a search for lower electronic states, magnetic ones included. The values in optB88-vdW and rev-vdW-DF2 are such single points on r²SCAN+rVV10's structures, and not those methods' own minima or saddles.", "search": "The structures were proposed by the potential PET-MAD (PET-MAD-S 1.6, learned from r²SCAN without spin), with D3(BJ) added. For binding, the whole precursor was dropped on the layer from up to 32 starts, and the lowest were briefly annealed with the layer. A reaction's own start counts as bound too, unless the potential's way in to it has a hump that would hinder it. A lower start behind such a hump is noted, or listed as a reaction if it binds by over 1.8 eV. Each search's energies count from the lowest, in DFT, of a few forms of the layer alone, among them any lower one that it had itself made. These reactions were searched, unless a note says otherwise: the sort that is fastest on the clean face and up to two others, at the roomiest places that the layer leaves, and the likeliest of a few sorts of attack on the inhibitor. For each, the precursor was lowered into the layer from up to 32 starts, held with its bonds half made, and annealed. The lowest structures were climbed to saddles, or scanned along those bonds. Where the top was low, the precursor was also drawn back out by stages, to look for a higher point on its way in. DFT then converged the best path's top and its products, but didn't follow the path between them. A saddle has a negative curvature in DFT along the reacting bonds, and may have soft unstable motions besides. Where none was reached, the top is a structure that springs held, without the springs' energy, which can lie above or below the true saddle. Where the way in has a top too, the values are for the one whose free energy at 500 K is estimated to be higher, and each rate takes whichever is higher by its own method and temperature. A second learned potential also annealed some of the best structures, and its structure is used where DFT found that clearly lower. A lower pose or path, or another reaction altogether, may exist.", "states": "All of these are r²SCAN+rVV10's, unless a key names another method. An atom's number is its place in the cell, and a bonded neighbour is any atom within about 1.3 times the sum of the covalent radii, which at a saddle can be a mere contact. Energies count from the surface before the step, with any arriving gas far away. Atoms' moments are Hirshfeld's. The dipole is the whole cell's, and is positive where its positive end is on top. The room above a site is the mean distance to the inhibitors' nearest heavy atom from points 1.5, 3 and 4.5 Å above it, each counted up to 6 Å. Positions are those of the precursor and the atoms that hold it, with the vacuum along +z.", "rates": "Rates are by transition-state theory, from each named method's energies on r²SCAN+rVV10's structures, with a value for each temperature. The spread is the range of the methods' logarithms. rev-vdW-DF2 and optB88-vdW are close kin, so their agreement shows little. Gases are ideal, with their translation, rigid rotation, symmetry number and spin. Estimated vibrations come from a rule of ours, which turns a gas's rigid motions into soft vibrations and is fitted to calculated ones, so their prefactors are only typical ones. On 919 calculated states, most of them outside that fit, it misses the free energy's thermal part by 12% on average (about 13-fold in a rate at 280 °C), and by far more with bulky ligands, so it's shifted to match a like calculated state where there is one. For a bulky precursor that is bonded or reacting on an insulator's layer, that shift instead comes from fits of ours to how tightly its structure is held, made on about 4,000 calculated states. With each face left out in turn, they miss those states' thermal part by 5% on average (about threefold in a rate at 250 °C). They're less sure in the most crowded states, and at a top that is no saddle. On a conductor's layer the same fits are used, and are less sure, since they were made on insulators. They're corrected there by half of their mean miss on the clean face, for that precursor or else for others. Every site is taken to cover 0.2 nm², to match the calculated one, to ignore its neighbours and to trap each molecule that strikes it while it's empty. Desorption follows from that by detailed balance. “At once” marks a constant over kT/h, about 10¹³ s⁻¹, where this theory fails and no spread is given. A reaction's rate is how fast an unreacted site is converted for good, if that were its only reaction. A product can fall back until its by-product leaves, or until a further step uses it up, which is assumed to take a second. Only the time that a site spends unreacted is counted, so a rate can exceed that step's. An H atom that splits off an arriving molecule on a metal is assumed not to return. The rate includes the wait for a molecule, so it can't exceed the collisions, and methods that all reach that limit may still differ on the barrier. Tunnelling, other conformers and a weakly bound molecule's free gliding are left out, so the spread isn't the whole error. These are single steps on an ideal face, and not rates of growth."}, "known_errors": ["This method's transition states missed our check against measurements: r²SCAN+rVV10 put 18 of 19, mostly of small molecules on silicon and metals, lower against the gas than experiments do, and was off by 0.38 eV on average (76% of their mean size, or 3.7 decades in a rate at 250 °C), and rev-vdW-DF2 by 0.30 eV (59%). A second check judged r²SCAN+rVV10's mean errors by pass marks that we fixed beforehand. Its measurements are mostly of small molecules, and its desorptions mostly of weakly bound ones, near 200 K. The 55 free-energy barriers to desorption from metals were 22% off, mostly too high, which passes, but is no better than guessing one value for all (rev-vdW-DF2 was 30% off, mostly too low, and misses). Without Au and Ag r²SCAN+rVV10's error is 32%, which would miss. The 31 on bare oxides and graphite were 18% off, which passes (rev-vdW-DF2 was 29% off, and misses). The 20 prefactors of desorption were 1.5 decades off, mostly too high, which only just passes, but is no better than guessing one value for all. The 16 free-energy barriers to a first reaction on metals were 26% off, mostly too low, which misses (rev-vdW-DF2 was 26% off, mostly too low, and misses). The 14 free-energy barriers to a layer's decomposition on metals were 51% off, mostly too high, which misses, and is no better than guessing one value for all (rev-vdW-DF2 was 50% off, and misses). The worst was four times too high, in a perfect layer that left its fragments no free site, and 3 more layers gave no value. The 10 chances that a precursor reacts at a collision were 4.2 decades off, too high in 8, which misses, and is no better than guessing one value for all (rev-vdW-DF2 was 4.0 decades off, too high in 8, and misses). About half of those references are our estimates from the dose that saturates a face, whereas the calculation is for its best site. The 12 chances that H₂ or CH₄ reacts at a collision with a metal were 1.6 decades off, too high in 12, which passes (rev-vdW-DF2 was 1.0 decades off, too high in 10, and passes). The 43 full layers' densities were 27% off, which misses. On metals the outcome was right for 42 of 43 molecules that react on heating, and 18 of 27 that leave whole, which misses. Another 5 of its slowest cases hadn't ended. No rate was checked for a precursor of Mo, Ru or Hf, on a native oxide, or for any precursor on a layer.", "The layer is one packing in a small periodic cell, on an ideal slab, and a missing molecule repeats in every cell. A real layer has a range of gaps, and boundaries and dirt, and can spread aside to make room. A co-reactant can also change it, as by hydrolysing a silane's remaining ligands. So these numbers don't say whether a real film grows. No barrier in a layer has been checked against a measurement.", "Forty cases on layers were searched again, from another seed and with twice the effort. In r²SCAN+rVV10, 76 bound states moved by 0.06 eV on average (5% of the binding), and three were lower by 0.2 to 0.9 eV. 126 reactions' tops moved by 0.15 eV (13% of their mean distance from the gas's level): 12 were lower by 0.2 to 1.3 eV, and 14 higher by 0.2 to 1.0. So the fastest rate at 250 °C moved over a hundredfold on 17 of 75 faces. Both searches share their potentials and their rules for sites, and can miss the same path.", "Outside the rates, energies are electronic ones, extrapolated to no smearing, with no zero-point, thermal or entropy terms and no spin–orbit coupling. They hold for this slab and coverage, and the slab's size wasn't varied for this case.", "These are calculated steps on ideal slabs, and no forecast of whether or where a film grows, even where the methods agree. A rule that we built on such steps called 22 of 50 published cases of selective deposition rightly (44%), where always saying “no selectivity” gets 25."], "on_the_full_layer": {"the_layer_alone": {"room_above_the_roomiest_site_Å": 2.4, "work_function_eV": 2.84, "dipole_e_Å": 1.8}, "binding": {"value": {"quantity": "adsorption energy of the whole precursor, which is negative where it binds", "eV": {"r²SCAN+rVV10": -0.59, "optB88-vdW": -0.81, "rev-vdW-DF2": -0.53}, "agreement": "The slab's 3 methods with dispersion agree on the sign, and span 0.28 eV, or 47% of r²SCAN+rVV10's value."}, "held_by": "no bond or hydrogen bond, going by distances", "shortest_distances_Å": {"its H to an inhibitor's H": 2.2}, "height_of_its_Mo_above_the_undisturbed_layer's_highest_heavy_atom_Å": 2.8, "bader_charge_of_the_bound_molecule_e": 0.06}, "reactions": [{"sort": "scission of its Mo–NMe₂ bond", "equation": "Mo(NMe₂)₄ → Mo(NMe₂)₃* + NMe₂*", "outcome": "DFT converged a saddle, which in the learned potential leads from the whole precursor to the products.", "doubts": ["Some of these results are doubtful; see the notes after them."], "values": [{"quantity": "energy of the saddle, from the layer and the gas apart", "eV": {"r²SCAN+rVV10": 1.75, "optB88-vdW": 1.63, "rev-vdW-DF2": 1.95}, "agreement": "The slab's 3 methods with dispersion agree on the sign, and span 0.32 eV, or 18% of r²SCAN+rVV10's value."}, {"quantity": "barrier, from the bound precursor to the saddle", "eV": {"r²SCAN+rVV10": 2.34, "optB88-vdW": 2.44, "rev-vdW-DF2": 2.47}, "agreement": "The slab's 3 methods with dispersion span 0.13 eV, or 6% of r²SCAN+rVV10's value."}, {"quantity": "that top less the same reaction's on the clean face, each from its own reactants apart, in its own cell and at its own best site, which needn't be the same one", "eV": {"r²SCAN+rVV10": 6.56, "optB88-vdW": 5.79, "rev-vdW-DF2": 6.18}, "agreement": "The slab's 3 methods with dispersion agree on the sign, and span 0.77 eV, or 12% of r²SCAN+rVV10's value."}, {"quantity": "reaction energy with all the products on the surface, from the layer and the gas apart", "eV": {"r²SCAN+rVV10": 0.5, "optB88-vdW": 0.44, "rev-vdW-DF2": 0.78}, "agreement": "The slab's 3 methods with dispersion agree on the sign, and span 0.34 eV, or 68% of r²SCAN+rVV10's value."}], "states": [{"state": "the reaction's top", "energy_eV": 1.75, "lengths_Å": {"Mo148–N159": 2.74, "N159–W64": 3.37}, "height_of_its_Mo_above_the_undisturbed_layer's_highest_heavy_atom_Å": 0.3, "bonded_neighbours_Å": {"W64": "10 W at 2.63 to 3.23", "Mo148": "N168 1.94, N150 1.95, N177 1.96, H165 2.02, C160 2.50", "N159": "C160 1.44, C158 1.45, W65 2.27"}, "bader_charges_e": {"W64": -0.05, "Mo148": 1.67, "N159": -1.16}, "moments_muB": {"cell": 0.47, "W64": 0.01, "Mo148": 0.33, "N159": -0.02}, "work_function_eV": 2.39, "dipole_e_Å": 2.18}, {"state": "the products on the surface", "energy_eV": 0.5, "lengths_Å": {"Mo148–N159": 4.86, "N159–W64": 2.24}, "height_of_its_Mo_above_the_undisturbed_layer's_highest_heavy_atom_Å": 1.6, "bonded_neighbours_Å": {"W64": "N159 2.24, 10 W at 2.70 to 3.26", "Mo148": "N168 1.92, N177 1.93, N150 1.94, C169 2.63", "N159": "C160 1.47, C158 1.47, W65 2.22, W64 2.24"}, "bader_charges_e": {"W64": 0.24, "Mo148": 1.41, "N159": -1.19}, "moments_muB": {"cell": 1.02, "W64": 0.0, "Mo148": 0.94, "N159": 0.0}, "work_function_eV": 2.58, "dipole_e_Å": 2.02}], "notes_on_the_results": {"doubts": ["Its product has a MoC₆H₁₈N₃ with no bond to the face or the layer. Whether that would stay wasn't calculated.", "The search moved inhibitors by up to 2.6 Å across the face, and the energies include that. No barrier to those moves was calculated, so the layer may block more than this shows."]}}, {"sort": "scission of one of its C–H bonds", "equation": "Mo(NMe₂)₄ → C₈H₂₃MoN₄* + H*, by C–H scission", "outcome": "DFT converged a saddle. On the way in between the inhibitors, the potential found no hump that lay above both its own top of the reaction and a level 1.1 eV under the gas.", "doubts": ["Some of these results are doubtful; see the notes after them."], "values": [{"quantity": "energy of the saddle, from the layer and the gas apart", "eV": {"r²SCAN+rVV10": 0.81, "optB88-vdW": 0.81, "rev-vdW-DF2": 1.03}, "agreement": "The slab's 3 methods with dispersion agree on the sign, and span 0.22 eV, or 27% of r²SCAN+rVV10's value."}, {"quantity": "barrier, from the bound precursor to the saddle", "eV": {"r²SCAN+rVV10": 1.4, "optB88-vdW": 1.61, "rev-vdW-DF2": 1.56}, "agreement": "The slab's 3 methods with dispersion span 0.21 eV, or 15% of r²SCAN+rVV10's value."}, {"quantity": "that top less the same reaction's on the clean face, each from its own reactants apart, in its own cell and at its own best site, which needn't be the same one", "eV": {"r²SCAN+rVV10": 5.2, "optB88-vdW": 4.45, "rev-vdW-DF2": 4.86}, "agreement": "The slab's 3 methods with dispersion agree on the sign, and span 0.75 eV, or 14% of r²SCAN+rVV10's value."}, {"quantity": "reaction energy with all the products on the surface, from the layer and the gas apart", "eV": {"r²SCAN+rVV10": -0.85, "optB88-vdW": -0.83, "rev-vdW-DF2": -0.59}, "agreement": "The slab's 3 methods with dispersion agree on the sign, and span 0.26 eV, or 31% of r²SCAN+rVV10's value."}], "states": [{"state": "the reaction's top", "energy_eV": 0.81, "lengths_Å": {"C149–H153": 1.61, "H153–W82": 1.9, "C149–W82": 2.74}, "height_of_its_Mo_above_the_undisturbed_layer's_highest_heavy_atom_Å": 0.9, "bonded_neighbours_Å": {"W82": "H153 1.90, 10 W at 2.74 to 3.21", "C149": "H154 1.09, H152 1.09, N150 1.43", "H153": "W82 1.90"}, "bader_charges_e": {"W82": 0.15, "C149": 0.17, "H153": -0.23}, "work_function_eV": 2.5, "dipole_e_Å": 2.09}, {"state": "the products on the surface", "energy_eV": -0.85, "lengths_Å": {"C149–H153": 4.34, "H153–W82": 1.89, "C149–W82": 5.52}, "height_of_its_Mo_above_the_undisturbed_layer's_highest_heavy_atom_Å": 2.3, "bonded_neighbours_Å": {"W82": "H153 1.89, 10 W at 2.67 to 3.15", "C149": "H152 1.09, H154 1.09, N150 1.41, Mo148 2.15", "H153": "W82 1.89, W65 2.04, W66 2.10"}, "bader_charges_e": {"W82": 0.16, "C149": 0.13, "H153": -0.51}, "moments_muB": {"cell": 1.0, "W82": 0.0, "C149": 0.0, "H153": 0.0}, "work_function_eV": 2.56, "dipole_e_Å": 2.03}], "positions_Å": {"the reaction's top": "W82 -0.41 5.44 12.76; Mo148 0.19 5.34 18.36; C149 -0.03 5.72 15.46; N150 -0.23 4.78 16.53; C151 -1.34 3.87 16.37; H152 -0.90 6.32 15.18; H153 0.88 5.51 14.15; H154 0.79 6.38 15.74; H155 -1.29 3.08 17.13; H156 -1.36 3.42 15.37; H157 -2.30 4.37 16.49; C158 3.13 5.62 17.65; N159 1.99 6.08 18.42; C160 2.42 6.90 19.53; H161 2.81 5.12 16.73; H162 3.77 4.92 18.22; H163 3.76 6.47 17.36; H164 1.57 7.22 20.13; H165 3.12 6.36 20.20; H166 2.95 7.80 19.18; C167 -0.06 2.49 19.62; N168 -0.06 3.94 19.70; C169 -0.11 4.36 21.09; H170 -0.94 2.09 20.14; H171 -0.09 2.15 18.59; H172 0.83 2.05 20.10; H173 0.76 3.99 21.65; H174 -1.01 3.98 21.59; H175 -0.12 5.45 21.16; C176 -0.94 8.10 18.81; N177 -1.09 6.67 18.97; C178 -2.38 6.34 19.54; H179 0.09 8.33 18.51; H180 -1.15 8.62 19.75; H181 -1.62 8.51 18.04; H182 -2.49 5.26 19.64; H183 -3.21 6.71 18.93; H184 -2.49 6.78 20.54"}, "notes_on_the_results": {"doubts": ["Its saddle wasn't followed down to the reactants and the products.", "Its product has a MoC₈H₂₃N₄ with no bond to the face or the layer. Whether that would stay wasn't calculated."]}}, {"sort": "an attack at the N that anchors the inhibitor, with a ligand going to the face's W", "equation": "[C₅H₁₄NSi]* + Mo(NMe₂)₄ → NMe₂* + [C₅H₁₄NSi]Mo(NMe₂)₃*", "outcome": "DFT converged a saddle, which in the learned potential leads from the whole precursor to the products. On the way in between the inhibitors, the potential found no hump that lay above both its own top of the reaction and a level 1.1 eV under the gas.", "values": [{"quantity": "energy of the saddle, from the layer and the gas apart", "eV": {"r²SCAN+rVV10": 2.03, "optB88-vdW": 1.92, "rev-vdW-DF2": 2.24}, "agreement": "The slab's 3 methods with dispersion agree on the sign, and span 0.32 eV, or 16% of r²SCAN+rVV10's value."}, {"quantity": "barrier, from the bound precursor to the saddle", "eV": {"r²SCAN+rVV10": 2.63, "optB88-vdW": 2.73, "rev-vdW-DF2": 2.77}, "agreement": "The slab's 3 methods with dispersion span 0.14 eV, or 5% of r²SCAN+rVV10's value."}, {"quantity": "reaction energy with all the products on the surface, from the layer and the gas apart", "eV": {"r²SCAN+rVV10": 0.39, "optB88-vdW": 0.21, "rev-vdW-DF2": 0.54}, "agreement": "The slab's 3 methods with dispersion agree on the sign, and span 0.33 eV, or 85% of r²SCAN+rVV10's value."}], "states": [{"state": "the reaction's top", "energy_eV": 2.03, "lengths_Å": {"Mo148–N98": 3.63, "Mo148–N150": 2.55, "N150–W65": 2.3}, "height_of_its_Mo_above_the_undisturbed_layer's_highest_heavy_atom_Å": 0.1, "bonded_neighbours_Å": {"W65": "N150 2.30, 10 W at 2.69 to 3.30", "N98": "C99 1.44, C97 1.45, Si85 1.74", "Mo148": "N168 1.96, N159 1.96, N177 1.98, N150 2.55, H152 2.01, H105 2.08, H155 2.14, C149 2.50, C151 2.57", "N150": "C149 1.45, C151 1.46, W65 2.30, Mo148 2.55"}, "bader_charges_e": {"W65": 0.27, "N98": -1.5, "Mo148": 1.76, "N150": -1.13}, "work_function_eV": 2.46, "dipole_e_Å": 2.12}, {"state": "the products on the surface", "energy_eV": 0.39, "lengths_Å": {"Mo148–N98": 2.15, "Mo148–N150": 5.29, "N150–W65": 2.03}, "height_of_its_Mo_above_the_undisturbed_layer's_highest_heavy_atom_Å": 1.2, "bonded_neighbours_Å": {"W65": "N150 2.03, 10 W at 2.70 to 3.29", "N98": "C99 1.47, C97 1.49, Si85 1.84, Mo148 2.15", "Mo148": "N177 1.93, N168 1.94, N159 1.95, N98 2.15, C99 2.59", "N150": "C151 1.45, C149 1.45, W65 2.03"}, "bader_charges_e": {"W65": 0.41, "N98": -1.44, "Mo148": 1.79, "N150": -1.16}, "work_function_eV": 1.85, "dipole_e_Å": 2.62}]}], "rates": {"celsius": [150, 250, 350], "gas_pressure_Pa": 10, "log10_collisions_with_a_site_per_second": [4.2, 4.1, 4.1], "the_whole_molecule": {"vibrations": "estimated", "entropy_of_adsorption_J_per_mol_K_at_250_C_and_1_bar": -205, "desorption": {"log10_rate_constant_per_second": {"r²SCAN+rVV10": [12.9, "at once", "at once"], "rev-vdW-DF2": ["at once", "at once", "at once"], "optB88-vdW": [10.4, 12.0, 13.0]}}, "log10_share_of_sites_taken_if_it_did_not_react": {"r²SCAN+rVV10": [-8.7, -9.9, -10.6], "rev-vdW-DF2": [-9.5, -10.5, -11.2], "optB88-vdW": [-6.2, -7.8, -8.9], "spread": [3.3, 2.7, 2.3]}}, "reactions": [{"equation": "Mo(NMe₂)₄ → Mo(NMe₂)₃* + NMe₂*", "vibrations": "estimated", "over_its_transition_state_from_the_bound_molecule": {"log10_prefactor_per_second_at_250_C": 10.0, "log10_rate_constant_per_second": {"r²SCAN+rVV10": [-17.3, -12.1, -8.6], "rev-vdW-DF2": [-18.9, -13.4, -9.6], "optB88-vdW": [-18.4, -13.0, -9.3], "spread": [1.6, 1.3, 1.0]}}, "log10_rate_per_site_per_second_if_it_were_the_only_reaction": {"r²SCAN+rVV10": [-26.0, -22.0, -19.3], "rev-vdW-DF2": [-28.4, -23.9, -21.1], "optB88-vdW": [-24.6, -20.8, -18.4], "spread": [3.8, 3.1, 2.7]}}, {"equation": "Mo(NMe₂)₄ → C₈H₂₃MoN₄* + H*, by C–H scission", "vibrations": "estimated", "over_its_transition_state_from_the_bound_molecule": {"log10_prefactor_per_second_at_250_C": 11.5, "arrhenius_activation_energy_eV_at_250_C": {"r²SCAN+rVV10": 1.23, "rev-vdW-DF2": 1.4, "optB88-vdW": 1.45}, "log10_rate_constant_per_second": {"r²SCAN+rVV10": [-3.2, -0.4, 1.5], "rev-vdW-DF2": [-5.1, -1.9, 0.2], "optB88-vdW": [-5.7, -2.4, -0.2], "spread": [2.5, 2.0, 1.7]}}, "log10_reverse_rate_constant_per_second": {"r²SCAN+rVV10": [-8.2, -4.3, -1.7], "rev-vdW-DF2": [-7.7, -4.0, -1.4], "optB88-vdW": [-7.8, -4.1, -1.5], "spread": [0.5, 0.3, 0.3]}, "log10_chance_that_a_colliding_molecule_reacts_before_it_leaves": {"r²SCAN+rVV10": [-16.1, -14.4, -13.2], "rev-vdW-DF2": [-18.8, -16.6, -15.1], "optB88-vdW": [-16.1, -14.4, -13.2], "spread": [2.7, 2.2, 1.9]}, "log10_rate_per_site_per_second_if_it_were_the_only_reaction": {"r²SCAN+rVV10": [-11.9, -10.3, -9.1], "rev-vdW-DF2": [-14.6, -12.4, -10.9], "optB88-vdW": [-11.9, -10.3, -9.1], "spread": [2.7, 2.1, 1.8]}}, {"equation": "[C₅H₁₄NSi]* + Mo(NMe₂)₄ → NMe₂* + [C₅H₁₄NSi]Mo(NMe₂)₃*, where the inhibitor's group is in square brackets", "vibrations": "estimated", "over_its_transition_state_from_the_bound_molecule": {"log10_prefactor_per_second_at_250_C": 9.5, "log10_rate_constant_per_second": {"r²SCAN+rVV10": [-21.3, -15.4, -11.4], "rev-vdW-DF2": [-23.0, -16.8, -12.6], "optB88-vdW": [-22.5, -16.4, -12.2], "spread": [1.7, 1.4, 1.2]}}, "log10_rate_per_site_per_second_if_it_were_the_only_reaction": {"r²SCAN+rVV10": [-30.0, -25.3, -22.1], "rev-vdW-DF2": [-32.5, -27.3, -23.7], "optB88-vdW": [-28.7, -24.2, -21.2], "spread": [3.8, 3.1, 2.5]}}]}}, "on_the_layer_with_one_molecule_missing": {"the_layer_alone": {"room_above_the_roomiest_site_Å": 4.3, "work_function_eV": 3.25, "dipole_e_Å": 1.46}, "binding": {"value": {"quantity": "adsorption energy of the whole precursor, which is negative where it binds", "eV": {"r²SCAN+rVV10": -3.04, "optB88-vdW": -2.7, "rev-vdW-DF2": -2.59}, "agreement": "The slab's 3 methods with dispersion agree on the sign, and span 0.45 eV, or 15% of r²SCAN+rVV10's value."}, "held_by": "bonding of its Mo to the face's W and bonding of its N to the face's W", "shortest_distances_Å": {"its N to the face's W": 2.16, "its Mo to the face's W": 2.69}, "height_of_its_Mo_above_the_undisturbed_layer's_highest_heavy_atom_Å": -2.6, "bader_charge_of_the_bound_molecule_e": -0.84}, "reactions": [{"sort": "scission of its Mo–NMe₂ bond", "equation": "Mo(NMe₂)₄ → Mo(NMe₂)₃* + NMe₂*", "outcome": "DFT converged a saddle, which in the learned potential leads from the whole precursor to the products. On the way in between the inhibitors, the potential found no hump that lay above both its own top of the reaction and a level 1.1 eV under the gas.", "values": [{"quantity": "energy of the saddle, from the layer and the gas apart", "eV": {"r²SCAN+rVV10": -2.51, "optB88-vdW": -1.96, "rev-vdW-DF2": -1.95}, "agreement": "The slab's 3 methods with dispersion agree on the sign, and span 0.56 eV, or 22% of r²SCAN+rVV10's value."}, {"quantity": "barrier, from the bound precursor to the saddle", "eV": {"r²SCAN+rVV10": 0.53, "optB88-vdW": 0.74, "rev-vdW-DF2": 0.64}, "agreement": "The slab's 3 methods with dispersion span 0.21 eV, or 40% of r²SCAN+rVV10's value."}, {"quantity": "that top less the same reaction's on the clean face, each from its own reactants apart, in its own cell and at its own best site, which needn't be the same one", "eV": {"r²SCAN+rVV10": 2.3, "optB88-vdW": 2.21, "rev-vdW-DF2": 2.29}, "agreement": "The slab's 3 methods with dispersion agree on the sign, and span 0.09 eV, or 4% of r²SCAN+rVV10's value."}, {"quantity": "reaction energy with all the products on the surface, from the layer and the gas apart", "eV": {"r²SCAN+rVV10": -2.86, "optB88-vdW": -2.28, "rev-vdW-DF2": -2.29}, "agreement": "The slab's 3 methods with dispersion agree on the sign, and span 0.58 eV, or 20% of r²SCAN+rVV10's value."}], "states": [{"state": "the reaction's top", "energy_eV": -2.51, "lengths_Å": {"Mo127–N138": 3.19, "Mo127–W84": 2.84, "N138–W84": 3.57}, "height_of_its_Mo_above_the_undisturbed_layer's_highest_heavy_atom_Å": -2.6, "bonded_neighbours_Å": {"W84": "N129 2.27, 10 W at 2.71 to 3.19, Mo127 2.84", "Mo127": "N156 2.03, N147 2.11, N129 2.12, W81 2.57, W84 2.84, W64 2.98, W80 3.17", "N138": "C139 1.45, C137 1.45, W80 2.14"}, "bader_charges_e": {"W84": 0.24, "Mo127": 1.11, "N138": -1.19}, "moments_muB": {"cell": 0.71, "W84": -0.04, "Mo127": 0.68, "N138": 0.0}, "work_function_eV": 2.67, "dipole_e_Å": 1.95}, {"state": "the products on the surface", "energy_eV": -2.86, "lengths_Å": {"Mo127–N138": 3.84, "Mo127–W84": 2.81, "N138–W84": 3.81}, "height_of_its_Mo_above_the_undisturbed_layer's_highest_heavy_atom_Å": -2.6, "bonded_neighbours_Å": {"W84": "N129 2.27, 10 W at 2.68 to 3.21, Mo127 2.81", "Mo127": "N156 2.01, N147 2.10, N129 2.14, W81 2.58, W84 2.81, W64 2.97, W80 3.22", "N138": "C139 1.46, C137 1.47, W79 2.17, W80 2.33"}, "bader_charges_e": {"W84": 0.24, "Mo127": 1.09, "N138": -1.19}, "moments_muB": {"cell": 0.62, "W84": -0.05, "Mo127": 0.64, "N138": 0.0}, "work_function_eV": 2.61, "dipole_e_Å": 2.0}], "positions_Å": {"the reaction's top": "W64 2.24 3.89 12.78; W68 5.08 2.20 12.62; W80 0.10 -0.03 12.79; W81 -0.19 2.67 12.69; W83 2.75 -1.65 12.59; W84 2.57 1.08 12.76; Mo127 1.03 2.16 14.88; C128 2.97 0.51 16.10; N129 3.02 1.42 14.95; C130 4.32 2.04 15.02; H131 3.23 1.06 17.01; H132 3.67 -0.33 15.99; H133 1.96 0.11 16.23; H134 4.30 3.01 14.48; H135 5.09 1.34 14.58; H136 4.68 2.22 16.03; C137 -0.62 -0.99 15.76; N138 0.37 -0.96 14.70; C139 1.52 -1.78 15.01; H140 -1.32 -1.83 15.65; H141 -1.19 -0.06 15.77; H142 -0.13 -1.08 16.74; H143 1.47 -2.82 14.63; H144 2.47 -1.31 14.62; H145 1.72 -1.87 16.09; C146 2.65 4.40 16.13; N147 1.71 4.15 15.02; C148 0.61 5.08 15.30; H149 2.98 5.44 16.12; H150 2.15 4.21 17.09; H151 3.53 3.78 16.08; H152 0.27 4.97 16.34; H153 -0.29 4.84 14.69; H154 0.92 6.12 15.15; C155 -1.36 2.88 16.64; N156 -0.11 2.17 16.56; C157 0.19 1.61 17.86; H158 -1.34 3.65 17.43; H159 -2.19 2.20 16.88; H160 -1.59 3.37 15.69; H161 1.13 1.07 17.87; H162 -0.60 0.91 18.18; H163 0.24 2.39 18.63"}}], "not_searched": ["No further reaction was searched, since in the learned potential the precursor reacts freely with the face itself."], "rates": {"celsius": [150, 250, 350], "gas_pressure_Pa": 10, "log10_collisions_with_a_site_per_second": [4.2, 4.1, 4.1], "the_whole_molecule": {"vibrations": "estimated", "entropy_of_adsorption_J_per_mol_K_at_250_C_and_1_bar": -317, "desorption": {"log10_prefactor_per_second_at_250_C": 24.5, "arrhenius_activation_energy_eV_at_250_C": {"r²SCAN+rVV10": 2.98, "rev-vdW-DF2": 2.53, "optB88-vdW": 2.64}, "log10_rate_constant_per_second": {"r²SCAN+rVV10": [-11.0, -4.2, 0.4], "rev-vdW-DF2": [-5.7, 0.1, 4.0], "optB88-vdW": [-7.0, -0.9, 3.1], "spread": [5.3, 4.3, 3.6]}}, "log10_share_of_sites_taken_if_it_did_not_react": {"r²SCAN+rVV10": [0.0, 0.0, 0.0], "rev-vdW-DF2": [0.0, 0.0, -0.3], "optB88-vdW": [0.0, 0.0, 0.0], "spread": [0.0, 0.0, 0.3]}}, "reactions": [{"equation": "Mo(NMe₂)₄ → Mo(NMe₂)₃* + NMe₂*", "note": "By r²SCAN+rVV10 at 150 °C its product mostly falls back, so its rate rests on the assumed further step, and would be higher if that is quicker, as when its parts move apart on the metal or one of them desorbs.", "vibrations": "estimated", "over_its_transition_state_from_the_bound_molecule": {"log10_prefactor_per_second_at_250_C": 13.4, "arrhenius_activation_energy_eV_at_250_C": {"r²SCAN+rVV10": 0.57, "rev-vdW-DF2": 0.68, "optB88-vdW": 0.78}, "log10_rate_constant_per_second": {"r²SCAN+rVV10": [6.7, 8.0, 8.8], "rev-vdW-DF2": [5.3, 6.9, 7.9], "optB88-vdW": [4.1, 5.9, 7.1], "spread": [2.6, 2.1, 1.7]}}, "log10_reverse_rate_constant_per_second": {"r²SCAN+rVV10": [8.1, 9.0, 9.6], "rev-vdW-DF2": [8.3, 9.2, 9.8], "optB88-vdW": [8.5, 9.3, 9.9], "spread": [0.4, 0.3, 0.3]}, "log10_rate_of_first_reaching_its_product_per_site_per_second": {"r²SCAN+rVV10": [4.2, 4.1, 4.1], "rev-vdW-DF2": [4.2, 4.1, 4.1], "optB88-vdW": [3.9, 4.1, 4.1], "spread": [0.3, 0.0, 0.0]}, "log10_rate_per_site_per_second": {"r²SCAN+rVV10": [-1.4, -1.1, -0.8], "rev-vdW-DF2": [-3.0, -2.3, -2.1], "optB88-vdW": [-4.3, -3.4, -2.8], "spread": [2.9, 2.3, 2.0]}}]}}, "run_times": ["annealing of the layer with the learned potential PET-MAD and D3(BJ), 2 runs (126 to 147 atoms): 424 to 437 s each on 16 vCPUs (AMD EPYC).", "search for the precursor's poses on the layer with the learned potential PET-MAD and D3(BJ), 2 runs (163 to 184 atoms): 887 to 1,054 s each on 16 vCPUs (Intel Xeon).", "search for the precursor's reaction in the layer with the learned potential PET-MAD and D3(BJ), 4 runs (163 to 184 atoms): 2,176 to 3,542 s each on 16 vCPUs (Intel Xeon).", "r²SCAN+rVV10 relaxation of a molecule in the DFT code, with the learned potential PET-MAD choosing the steps (37 atoms): 150 s on 16 vCPUs (AMD EPYC).", "r²SCAN+rVV10 single point of a molecule in the DFT code, with a search for lower electronic states (37 atoms): 86 s on 16 vCPUs (AMD EPYC).", "r²SCAN+rVV10 relaxation, with the learned potential PET-MAD choosing the steps, 18 runs (126 to 184 atoms): 56 to 2,639 s each on 16 vCPUs (AMD EPYC, Intel Xeon).", "anneals by molecular dynamics, and relaxations with a learned potential, and not DFT, 9 runs (163 to 184 atoms): 85 to 237 s each on one shared H100.", "r²SCAN+rVV10 single point, with a search for lower electronic states, 12 runs (126 to 184 atoms): 780 to 7,094 s each on 16 vCPUs (AMD EPYC, Intel Xeon).", "r²SCAN+rVV10 search for a saddle in the DFT code, with the learned potential PET-MAD choosing the steps, 6 runs (163 to 184 atoms): 420 to 1,915 s each on 16 vCPUs (AMD EPYC, Intel Xeon).", "r²SCAN+rVV10 relaxation, with the learned potential PET-MAD choosing the steps, 3 runs (163 to 184 atoms): 1,658 to 2,488 s each on 32 vCPUs (Intel Xeon).", "r²SCAN+rVV10 single point, with a search for lower electronic states, 4 runs (163 to 184 atoms): 371 to 2,058 s each on 32 vCPUs (AMD EPYC, Intel Xeon).", "rev-vdW-DF2 single point, with a search for lower electronic states, 7 runs (126 to 184 atoms): 439 to 2,427 s each on 16 vCPUs (AMD EPYC, Intel Xeon).", "optB88-vdW single point, with a search for lower electronic states, 7 runs (126 to 184 atoms): 421 to 1,887 s each on 16 vCPUs (AMD EPYC, Intel Xeon).", "rev-vdW-DF2 single point of a molecule in the DFT code, with a search for lower electronic states (37 atoms): 50 s on 16 vCPUs (AMD EPYC).", "optB88-vdW single point of a molecule in the DFT code, with a search for lower electronic states (37 atoms): 51 s on 16 vCPUs (AMD EPYC).", "rev-vdW-DF2 single point, with a search for lower electronic states, 5 runs (163 to 184 atoms): 255 to 1,855 s each on 32 vCPUs (AMD EPYC, Intel Xeon).", "optB88-vdW single point, with a search for lower electronic states, 5 runs (163 to 184 atoms): 433 to 1,386 s each on 32 vCPUs (AMD EPYC, Intel Xeon).", "r²SCAN+rVV10 search for a saddle in the DFT code, with the learned potential PET-MAD choosing the steps (163 atoms): 912 s on 32 vCPUs (AMD EPYC)."]}